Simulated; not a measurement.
{"formula": "RbPaS3", "space_group": "Pm-3m", "property": "point defect", "of": {"defect": "interstitial Pa"}, "method": {"name": "r²SCAN+rVV10 supercell at one k-point, searched from several starting structures in PBEsol, corrected for its size, and set against HSE06's band edges", "program": "VASP 6.6.1, with our DFT code for the band edges and the permittivity, and pydefect 0.10.1 for the correction"}, "notes": ["Charges from +5 to −1 were calculated, in a supercell of 50 atoms whose images lie 11.7 Å apart. There, at one mean-value k-point, away from Γ, VASP relaxed 26 defect structures with PBEsol, and then, with r²SCAN+rVV10, the best at each charge that the defect held. A relaxation stops, often at its first step in the second functional, once it is predicted to gain under 4 meV more in the first or 8 meV in the second, and that gain is counted. One that runs out of steps may have up to 50 meV left. The size correction (after Kumagai and Oba) uses a static permittivity of 26.", "The remaining notes are on the crystal's structure and ground state.", "Few compounds of Pa have been made, so a missing competing phase is likelier than usual.", "The gap in r²SCAN+rVV10 is typically 20 to 30% too narrow, by our tests.", "With spin–orbit coupling a gap in r²SCAN+rVV10 is usually too narrow, so it needn't be nearer the real one than the gap without."], "caution": "Some of these results are doubtful; see the notes after them.", "structure": {"cell": {"a": 5.238}, "sites": [["Rb", "1a", 0, 0, 0], ["Pa", "1b", 0.5, 0.5, 0.5], ["S", "3c", 0, 0.5, 0.5]], "relaxed_in": "r²SCAN+rVV10", "starting_structure": "a calculated one from the Open Quantum Materials Database"}, "values": {"host_band_gap_eV": 2.12, "stable_charges": [5, 4, 3, 2, 0], "further_charges_may_be_stable": true, "transition_levels": [{"charges": "+5/+4", "above_valence_band_eV": 0.01, "below_conduction_band_eV": 2.11}, {"charges": "+4/+3", "above_valence_band_eV": 0.93, "below_conduction_band_eV": 1.19}, {"charges": "+3/+2", "above_valence_band_eV": 1.19, "below_conduction_band_eV": 0.94}, {"charges": "+2/0", "above_valence_band_eV": 1.69, "below_conduction_band_eV": 0.44}], "formation_energy_with_fermi_level_at_valence_band_top_eV": {"+5": -1.9, "+4": -1.89, "+3": -0.95, "+2": 0.23, "+1": 1.99, "0": 3.61}, "formation_energy_with_fermi_level_in_mid_gap_eV": 2.23, "growth_for_these_energies": {"favours_the_defect": "most", "chemical_potentials_from_elements_at_0_K_eV": {"Pa": -2.99}, "in_equilibrium_with": ["solid RbPa₂S₅ from OQMD", "solid Rb₂Pa₂S₅ from Alexandria"]}, "opposite_growth": {"chemical_potentials_from_elements_at_0_K_eV": {"Pa": -6.36}, "in_equilibrium_with": ["elemental S", "solid Rb₃PaS₈ (structure by analogy)"], "adds_to_formation_energy_eV": 3.37}, "unpaired_electrons": {"+5": 0, "+4": 1, "+3": 2, "+2": null, "0": 3}, "capture_of_a_carrier": {"charge_before": 2, "captures": "hole", "zero_phonon_line_eV": 1.19, "relaxation_energy_eV": 0.25, "mean_phonon_energy_meV": null, "huang_rhys_factor": null, "classical_barrier_to_nonradiative_capture_eV": null, "emission_peak_if_radiative_eV": 0.94, "emission_width_at_300_K_eV": 0.27}}, "ground_state": {"method": "r²SCAN+rVV10", "program": "our DFT code", "energy_above_hull_meV_per_atom": 0, "magnetic_order": "none"}, "notes_on_the_results": {"notes": ["Aligned by the mean electrostatic potential, HSE06's valence-band top lies 0.27 eV below r²SCAN+rVV10's, and its conduction-band bottom 0.33 eV above r²SCAN+rVV10's, whose gap is 1.52 eV with the supercell's settings. These values leave out spin–orbit coupling, which narrows the ground state's gap by 0.28 eV. Unless it is said below, a deep level stays put while those edges move, so its depth changes by that edge's shift.", "The level (+2/0) takes more than one electron at once, but there the charge +1 lies 0.07 eV higher, so near that a negative U isn't shown.", "At a charge of +3, with two unpaired electrons and 51% of the atoms' spin on one Pa, it has 6 S at 2.63 to 2.92 Å and 1 Rb at 3.14 Å, and one Rb atom has moved 1.4 Å away from it. At a charge of +2, with three unpaired electrons and 42% of the atoms' spin on one Pa, it has 6 S at 2.65 to 2.97 Å and 1 Rb at 3.15 Å, and one Rb atom has moved 1.4 Å away from it. At a charge of +4, with one unpaired electron and 70% of the atoms' spin on one Pa, it has 8 S at 2.77 to 3.14 Å and 1 Rb at 3.16 Å, and one Rb atom has moved 1.7 Å away from it. At a charge of +5, it has 8 S at 2.70 to 3.10 Å and 1 Rb at 3.14 Å, and one Rb atom has moved 1.7 Å away from it. At a charge of 0, with three unpaired electrons and 59% of the atoms' spin on two Pa, it has 6 S at 2.65 to 3.00 Å and 1 Rb at 3.14 Å, and one Rb atom has moved 1.3 Å away from it.", "From its element at 0 K, whatever else that would form, it costs 2.99 eV less.", "At a charge of +2 the defect can capture a hole from the valence-band top, which frees 1.19 eV. The atoms then move, by 1.1 amu^½ Å in mass-weighted distance, and give 0.25 eV to phonons, so the emission peaks at 0.94 eV. Of that relaxation, 0.18 eV is the correction for the cell's size, mostly for the ions' polarisation beyond it. The motion and its forces are only those within the cell. They relax too little within the cell for the phonons' energy to be told from noise, but by a classical estimate the band is 0.27 eV wide at half its height at 300 K. As it came, that energy is 41 meV, for a Huang–Rhys factor of 5.9, which is only for information. The two states' parabolas cross 0.90 eV up, which is the classical barrier to capture without light. Any error in HSE06's gap passes into these energies. With so little relaxation the barrier can't be told from noise either. In our tests in GaN, this method's emission peaks were 0.15 to 0.9 eV too low.", "Where Pa has a partly filled d or f shell, its levels are less sure, since r²SCAN misplaces such a shell. The spin isn't settled, since with one unpaired electron the charge of +2 lies only about 0.02 eV higher than with three. Much of the conduction-band bottom lies on Pa, whose 5f levels r²SCAN+rVV10 misplaces, so the defect's levels are less sure than usual. That near the valence-band top, and at so high a charge, (+5/+4) may not lie in the gap at all, given the error of the correction for the cell's size. At a charge of +5 the correction for the cell's size is 2.8 eV. It takes the charge as a point, and hasn't been tested here at so high a charge, so what rests on that state is less sure than usual.", "These numbers aren't settled, and are only for information. With the Fermi level at the valence-band top, the formation energy came out at 6.91 eV at a charge of −1.", "With the Fermi level less than 0.47 eV above the valence-band top its energy is below zero, so it would form until it had pushed the Fermi level back.", "The size correction reaches 2.8 eV, so the energy at a charge of +5 and +4 is less sure. The level (+5/+4) lies inside r²SCAN's own valence band, and would leave the gap if it moved with that edge to HSE06's. Each charge's spin was chosen at a k-point that splits degenerate levels, and in PBEsol unless another came close there, so a higher one may be the true one. Only its likeliest places were calculated, so a lower one may have been missed. Only the nearest neighbours are listed, so longer bonds may be left out."], "on_the_method": {"known_error": "This sort of defect wasn't checked systematically, but donors' levels deeper than 0.1 eV were 0.4 eV from measured ones on average, and anion vacancies' 0.6 eV; formation energies were 0.5 eV off for Schottky and Frenkel pairs, nearly all in halides, and a like calculation of neutral oxygen vacancies was 0.8 eV off."}}, "run_times": {"this_property": ["Our DFT code, r²SCAN single point, 2 runs (5 atoms): 4 s (54 k-points) and 6 s (256 k-points) on 4 vCPUs (AMD EPYC).", "Our DFT code, r²SCAN single point with band energies, 3 runs (5 atoms): from 4 s (54 k-points, bands at 9 k-points) to 6 s (128 k-points, bands at 4 k-points) on 4 vCPUs, summing to 16 s.", "Our DFT code, HSE06 single point (5 atoms, 54 k-points): 8 s on 16 vCPUs (Intel Xeon).", "Our DFT code, r²SCAN DFPT Γ-point phonons, permittivity and Born charges with their ground state (5 atoms, 5×5×5 k-mesh, 6×6×6 k-mesh for the field's response in a reduced basis, 10×10×10 k-mesh for the sum of the electric susceptibility): 2.3 min on 4 vCPUs (Intel Xeon).", "pydefect, finite-size charge corrections, 34 runs: 1 to 4 s each on 4 vCPUs, summing to 74 s.", "Its runs, timed or not, include those on the perfect crystal, and any on an element, but not those behind its hull of competing phases."]}}